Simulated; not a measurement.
{"formula": "Na3VB6O13", "space_group": "P2_12_12_1", "property": "relaxed structure and ground state", "method": {"name": "PBE", "program": "dft", "in_general": "The crystal is relaxed with density functional theory in a plane-wave PAW code, using PBE, a GGA functional, with spin. DFT starts from a learned potential's guess (PET-MAD or PET-OMat) where that lies near the starting structure, and from the starting structure too where the guess goes far. A few collinear magnetic orders are tried wherever a moment survives, and the relaxation keeps the starting symmetry unless such an order lowers it. All this is at 0 K, for perfectly ordered crystals, without zero-point energy, spin–orbit coupling, a Hubbard U or long-range dispersion forces."}, "structure": {"cell": {"a": 7.775, "b": 10.346, "c": 12.883}, "sites": [["Na", "4a", 0.1259, 0.0025, 0.0252], ["Na", "4a", 0.2328, 0.2963, 0.2582], ["Na", "4a", 0.2309, 0.7284, 0.2566], ["V", "4a", 0.0496, 0.9804, 0.7444], ["B", "4a", 0.0208, 0.6299, 0.0737], ["B", "4a", 0.0223, 0.3713, 0.0739], ["B", "4a", 0.0996, 0.0019, 0.2797], ["B", "4a", 0.2078, 0.2772, 0.5045], ["B", "4a", 0.2141, 0.724, 0.5001], ["B", "4a", 0.2122, 0.5024, 0.9406], ["O", "4a", 0.0187, 0.8284, 0.7797], ["O", "4a", 0.0404, 0.1174, 0.3177], ["O", "4a", 0.035, 0.0707, 0.8496], ["O", "4a", 0.0386, 0.8864, 0.3177], ["O", "4a", 0.1208, 0.8362, 0.4934], ["O", "4a", 0.0947, 0.5004, 0.0361], ["O", "4a", 0.1245, 0.1618, 0.4926], ["O", "4a", 0.1131, 0.5256, 0.8451], ["O", "4a", 0.166, 0.3884, 0.4501], ["O", "4a", 0.1561, 0.7256, 0.073], ["O", "4a", 0.1598, 0.2767, 0.0753], ["O", "4a", 0.1928, 0.6204, 0.4331], ["O", "4a", 0.2229, 0.0006, 0.202]], "relaxed_in": "PBE", "starting_structure": "a measured one from the Crystallography Open Database", "before_relaxation": {"space_group": "P2_12_12_1", "cell": {"a": 7.736, "b": 10.188, "c": 12.57}, "sites": [["Na", "4a", 0.1306, 0.0018, 0.0246], ["Na", "4a", 0.2315, 0.2884, 0.2622], ["Na", "4a", 0.236, 0.721, 0.2615], ["V", "4a", 0.0479, 0.9927, 0.7483], ["B", "4a", 0.0315, 0.6298, 0.0751], ["B", "4a", 0.0324, 0.3701, 0.0746], ["B", "4a", 0.096, 0.0005, 0.2776], ["B", "4a", 0.1987, 0.2742, 0.5053], ["B", "4a", 0.1994, 0.726, 0.5051], ["B", "4a", 0.225, 0.5015, 0.9411], ["O", "4a", 0.0269, 0.8519, 0.8116], ["O", "4a", 0.0315, 0.117, 0.3147], ["O", "4a", 0.0365, 0.1083, 0.8386], ["O", "4a", 0.0358, 0.884, 0.3163], ["O", "4a", 0.108, 0.8393, 0.4981], ["O", "4a", 0.11, 0.4998, 0.0392], ["O", "4a", 0.1118, 0.1585, 0.4954], ["O", "4a", 0.124, 0.5103, 0.8428], ["O", "4a", 0.1614, 0.3841, 0.4459], ["O", "4a", 0.1652, 0.7283, 0.0754], ["O", "4a", 0.1669, 0.2728, 0.077], ["O", "4a", 0.1709, 0.6195, 0.4392], ["O", "4a", 0.2247, 0.0007, 0.2017]]}}, "values": {"volume_Å3_per_atom": 11.26, "density_g_per_cm3": 2.52, "formation_energy_eV_per_atom": -2.374, "band_gap_eV": 3.5, "least_direct_gap_eV": 3.5, "magnetic_order": "none"}, "measured": ["The calculation began from the structure of COD 4502270 (Fan et al., Crystal Growth & Design, 2009, doi:10.1021/cg900877h)."], "notes_on_the_results": {"notes": ["Relaxed Na₃VB₆O₁₃: space group P2_12_12_1, 92 atoms in the primitive cell, 11.26 Å³ per atom, 2.52 g/cm³", "Neighbours: Na1 has 8 O at 2.40 to 2.94 Å. Na2 has 8 O (6 at 2.34 to 2.70 and 2 at 3.06 to 3.14 Å) [1 more O at 3.43 Å]. Na3 has 8 O (5 at 2.35 to 2.59 and 3 at 2.90 to 3.11 Å) [1 more O at 3.36 Å]. V has 4 O (2 at 1.65, 1 at 1.77 and 1 at 1.86 Å) [VO₄ tetrahedron, uneven bonds, angles 104 to 117°]. B1, B2 and B6 have 4 O at 1.45 to 1.54 Å. B3, B4 and B5 have 3 O at 1.37 to 1.39 Å. O1 has 1 V at 1.65 Å and 2 Na at 2.34 and 2.36 Å. O2, O4 and O9 have 2 B at 1.37 to 1.48 Å (121 to 122° apart) and 2 Na at 2.35 to 2.70 Å. O3 has 1 V at 1.65 Å and 3 Na (1 at 2.47, 1 at 3.01 and 1 at 3.06 Å). O5 and O7 have 2 B at 1.37 to 1.46 Å (129 to 131° apart) and 1 Na at 2.61 Å. O6 has 3 B (2 at 1.53 and 1 at 1.54 Å). O8 and O13 have 1 B at 1.39 to 1.47 Å, 1 V at 1.77 to 1.86 Å (B–O–V 116 to 151°) and 2 Na (1 at 2.40 to 2.47 and 1 at 2.90 to 3.11 Å). O10 and O11 have 2 B at 1.38 to 1.45 Å (121 to 123° apart) and 2 Na (1 at 2.43 to 2.44 and 1 at 2.92 to 2.94 Å). O12 has 2 B at 1.39 and 1.47 Å (125° apart) and 2 Na at 2.55 and 2.81 Å. The shortest Na–B distance is 2.99 Å, Na–V 3.29 Å and Na–Na 3.68 Å.", "DFT ends in this structure both from the starting structure and from a learned potential's guess.", "Formation energy: −2.374 eV per atom, from bcc Na (space group Im-3m), bcc V (space group Im-3m), α-rhombohedral B (space group R-3m) and O₂ molecules.", "Magnetism: no moments survive from a start with parallel spins.", "Band gap (PBE): 3.50 eV, direct, at Γ."]}, "run_times": {"this_calculation": ["The learned potential PET-OMat, first guess at the structure, which DFT may not use (92 atoms): 46 s on 4 vCPUs (AMD EPYC).", "PBE single point, 3 runs (92 atoms): from 30 s (12 k-points, spin-polarised) to 54 s (54 k-points) on 16 vCPUs (Intel Xeon), summing to 1.9 min.", "PBE relaxation, 2 runs (92 atoms, 8 steps): 99 s (8 k-points) and 2.5 min (12 k-points) on 16 vCPUs (Intel Xeon).", "PBE single point with band energies, 2 runs (92 atoms, 12 k-points): 58 s (bands at 28 k-points) and 69 s (bands at 4 k-points) on 16 vCPUs (Intel Xeon).", "Together these used 2.2 vCPU-hours."]}}